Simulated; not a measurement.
{"formula": "NiSeO4·H2O", "space_group": "C2/c", "property": "magnetic ordering temperature, exchange couplings and magnons", "method": {"name": "r²SCAN+U (U = 2.4 eV on Ni) fit to collinear orders' energies, with a classical Monte Carlo", "program": "The DFT code and UppASD 6.0.2", "known_error": "On oxides and fluorides with a U it was mostly too low, and came within a quarter of the measured ordering temperature for 7 of 9 in our first test but only 1 of 11 in a second, where it gave 0.1 to 2 times the measured one, and it was far too high for a ferromagnetic iodide."}, "notes": ["The couplings are from the energies of collinear orders, with the relaxed crystal held. 16 runs were made, in cells of up to 36 atoms. The k-meshes have 24 to 48 points.", "The magnons are from linear spin-wave theory without anisotropy.", "The Curie–Weiss temperature is much rougher than an ordering temperature, and can have the wrong sign where couplings compete.", "A coupling's neighbours are the number of such pairs that an atom of its first site has, on average.", "With the same couplings, quantum spins S would have mean-field and Curie–Weiss temperatures (S + 1)/S times as large as these classical ones.", "With a U the couplings and magnons may still be too strong. Classical spins order too low, which can hide that in the temperature.", "The remaining notes are on the crystal's structure and ground state.", "In our tests on oxides of divalent Mn or Ni, the gap in r²SCAN with a U was mostly too narrow, by up to 1.8 eV.", "r²SCAN+U can choose the wrong magnetic order, or give one to a crystal that really has none."], "caution": "The crystal's structure or ground state is in some doubt; see the notes after the results.", "structure": {"cell": {"a": 6.925, "b": 8.039, "c": 7.558, "beta": 117.49}, "sites": [["Ni", "4a", 0, 0, 0], ["H", "8f", 0.1295, 0.1973, 0.2995], ["Se", "4e", 0, 0.6656, 0.25], ["O", "4e", 0, 0.1237, 0.25], ["O", "8f", 0.1229, 0.2165, 0.6523], ["O", "8f", 0.1851, 0.4489, 0.9256]], "relaxed_in": "r²SCAN+U (U = 2.4 eV on Ni)", "starting_structure": "a calculated one from the Materials Project"}, "values": {"neel_temperature_K": 15, "mean_field_temperature_K": 21, "curie_weiss_temperature_K": -12, "model_keeps_the_order": true, "magnon_bandwidth_meV": 6.5, "fastest_magnon_speed_km_per_s": 2.2, "slowest_magnon_speed_km_per_s": 1.5, "mean_spins_with_what_they_induce_μB": {"Ni": 2.0}, "chief_couplings": [{"pair": "Ni–Ni", "distance_Å": 3.78, "neighbours": 2, "spins": "opposed", "J_meV": -1.17}, {"pair": "Ni–Ni", "distance_Å": 5.31, "neighbours": 2, "spins": "opposed", "J_meV": -0.98}, {"pair": "Ni–Ni", "distance_Å": 5.31, "neighbours": 2, "spins": "opposed", "J_meV": -0.04}, {"pair": "Ni–Ni", "distance_Å": 5.51, "neighbours": 4, "spins": "parallel", "J_meV": 0.3}, {"pair": "Ni–Ni", "distance_Å": 6.17, "neighbours": 2, "spins": "opposed", "J_meV": 0.09}]}, "ground_state": {"method": "r²SCAN+U", "program": "dft", "energy_above_hull_meV_per_atom": 0, "magnetic_order": "antiferromagnetic"}, "notes_on_the_results": {"notes": ["They are fitted to E = −Σ J e·e over pairs of unit vectors, so a positive J favours parallel spins. There are 7 couplings, out to 7.5 Å, which take in those of longer bonds. Of the couplings, 2 are too small to tell from none, and taken as none. The fit has no separate term for one bond within that reach. The fit misses the energies by 0.01 meV per spin, where those energies span 4.2 meV per spin.", "All of one atom's couplings add up to: Ni +5.37 meV. In such a sum each counts as positive where it favours this order. In the model, parallel spins lie 4.2 meV per spin above this order, with the structure held.", "In the model this order is stable against every small turn, so no spiral, canting or other order lies lower.", "The remaining notes are on the crystal's structure and ground state.", "Learned potentials relaxed some other structures of this formula and put them higher, and DFT didn't calculate them, so one may still be lower."]}, "run_times": {"this_property": ["r²SCAN+U single point, 15 runs (spin-polarised): from 9 s (18 atoms, 48 k-points) to 23 s (36 atoms, 30 k-points) on 16 vCPUs (AMD EPYC), summing to 3.4 min.", "r²SCAN+U single point (18 atoms, 48 k-points, spin-polarised): 24 s on 4 vCPUs (AMD EPYC).", "UppASD, classical Heisenberg Monte Carlo temperature scan with the model's ground state and spin waves (4 spins and 24 couplings per cell, supercells of some thousands of spins): 22 s on 16 vCPUs (AMD EPYC).", "Together these used 61 vCPU-minutes."]}}